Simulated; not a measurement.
{"formula": "SrBiF5", "space_group": "C2/c", "property": "electric field gradients and quadrupole couplings", "method": {"name": "r²SCAN", "program": "dft", "known_error": "In our tests on 74 crystals, 83 quadrupole couplings of various elements lay typically 10% from the measured ones, and within 25% four times in five, though small ones can be far off."}, "notes": ["The gradients are for atoms at rest. Vzz is the tensor's principal value of largest size. A coupling is the size of eQVzz/h, for the isotope's tabulated quadrupole moment Q (Stone, IAEA, INDC(NDS)-0833, 2021, and for Bi arXiv:2503.19488). A site's number counts its element's sites in the structure's order. The gradients are calculated with harder PAW data than usual, which can change the gradients at elements other than Bi by about a tenth.", "Spin–orbit coupling is left out, which can move the gradients at and beside Bi. In our tests it moved some heavy elements' by next to nothing, and Bi's in Bi₂Se₃ by over half.", "The remaining notes are on the crystal's structure and ground state.", "Without spin–orbit coupling, the gap in r²SCAN of a compound of Pb, Bi or Po can be far wider than the real one, as it is in PbTe and Bi₂Te₃.", "With spin–orbit coupling a gap in r²SCAN is usually too narrow, so it needn't be nearer the real one than the gap without."], "values": {"sites": {"Sr": {"Vzz_1e21_V_per_m2": 3.74, "asymmetry": 0.33, "isotope": "87Sr", "quadrupole_coupling_size_MHz": 27.6, "highest_NQR_line_MHz": 4.56}, "Bi": {"Vzz_1e21_V_per_m2": 8.55, "asymmetry": 0.1, "Vzz_axis": "at 45° to its shortest bond (to F)", "isotope": "209Bi", "quadrupole_coupling_size_MHz": 87.2, "highest_NQR_line_MHz": 14.5}, "F1": {"Vzz_1e21_V_per_m2": 5.82, "asymmetry": 0.15}, "F2": {"Vzz_1e21_V_per_m2": 2.98, "asymmetry": 0.58}, "F3": {"Vzz_1e21_V_per_m2": -5.14, "asymmetry": 0.5}}}, "structure": {"cell": {"a": 4.363, "b": 16.026, "c": 5.783, "beta": 92.67}, "sites": [["Sr", "4e", 0, 0.179, 0.25], ["Bi", "4e", 0, 0.4225, 0.25], ["F", "4e", 0, 0.8689, 0.25], ["F", "8f", 0.0069, 0.3076, 0.9949], ["F", "8f", 0.2439, 0.4582, 0.6082]], "relaxed_in": "r²SCAN", "starting_structure": "a calculated one, made by putting other elements into a structure from the Materials Project or the Crystallography Open Database and relaxing it with the learned potential PET-OMat"}, "ground_state": {"method": "r²SCAN", "program": "dft", "energy_above_hull_meV_per_atom": 21, "magnetic_order": "none"}, "notes_on_the_results": {"notes": ["By Löwdin's projections, Bi's p orbital along the axis of Vzz holds 0.40 electrons, and the two across it 0.42 each on average. These counts move charge from anions to cations, so they compare only between sites with like neighbours, and to about 0.03 electron. In our tests an imbalance of under 0.2 electron followed the gradient poorly."]}, "run_times": {"this_property": ["r²SCAN single point with electric field gradients (14 atoms, 216 k-points, 800 eV cutoff): 10 s on 16 vCPUs (AMD EPYC).", "r²SCAN single point (14 atoms, 216 k-points): 8 s on 16 vCPUs (AMD EPYC).", "Together these used 4.8 vCPU-minutes."]}}